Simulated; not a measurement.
{"formula": "K2PaBr2Cl4", "space_group": "I4/mmm", "property": "refractive index and optical absorption", "method": {"name": "r²SCAN+rVV10 by independent particles, moved to HSE06's gap, without excitons, local fields, phonons or spin–orbit coupling", "program": "dft", "known_error": "We have no test on magnets, and in our tests on 54 other crystals with direct gaps over 1.2 eV, it missed the refractive index measured below the gap by 3% on average."}, "notes": ["Spin–orbit coupling, which is left out, splits a partly filled f shell, and may change the gap and this spectrum markedly.", "The onsets share the error of HSE06's gap. We have no test on such magnets, and in our tests on four magnetic dioxides of actinides HSE06 missed the measured gap by 0.3 eV on average.", "Coordinates of k are in the reciprocal axes of the conventional cell.", "The remaining notes are on the crystal's structure and ground state.", "Few compounds of Pa have been made, so a missing competing phase is likelier than usual.", "A partly filled 5f shell has several states in r²SCAN, and a calculation can end in one that is up to 0.1 eV per atom above the lowest, with another gap and another ranking of the magnetic orders.", "r²SCAN puts the filled 5f levels of protactinium too high and the empty ones too low, so the real gap may be much wider than r²SCAN's, as it was by 1.5 to 2 eV in our tests of three dioxides.", "With spin–orbit coupling a gap in r²SCAN+rVV10 is usually too narrow, so it needn't be nearer the real one than the gap without.", "r²SCAN+rVV10 can choose the wrong magnetic order, or give one to a crystal that really has none."], "caution": "Some of these results are doubtful; see the notes after them.", "values": {"refractive_index_at_long_wavelengths": 1.69, "electronic_permittivity": 2.85, "refractive_index_at_589_nm": 1.71, "refractive_index_at_589_nm_by_polarisation": {"across c": 1.7, "along c": 1.72}, "birefringence_at_long_wavelengths": 0.018, "birefringence_at_589_nm": 0.02, "abbe_number": 43, "onset_of_direct_absorption_at_1_per_μm_eV": 4.46, "onset_above_band_gap_eV": 1.13, "onset_of_direct_absorption_at_10_per_μm_eV": 6.64, "direct_absorption_at_589_nm_per_μm": 0, "efficiency_of_an_ideal_solar_cell_0.5_μm_thick_by_direct_absorption_percent": 0.0}, "structure": {"cell": {"a": 7.254, "c": 10.837}, "sites": [["K", "4d", 0, 0.5, 0.25], ["Pa", "2a", 0, 0, 0], ["Br", "4e", 0, 0, 0.2589], ["Cl", "8h", 0.2551, 0.2551, 0]], "relaxed_in": "r²SCAN+rVV10", "starting_structure": "a calculated one from the Alexandria database"}, "ground_state": {"method": "r²SCAN+rVV10", "program": "dft", "energy_above_hull_meV_per_atom": 39, "magnetic_order": "ferromagnetic", "kind_of_order_is_decided_in_this_method": false}, "notes_on_the_results": {"notes": ["Every transition is moved up by 2.07 eV, which makes the least direct gap 3.33 eV, as in HSE06. That is also its band gap.", "The transition across r²SCAN+rVV10's least direct gap, at the zone-boundary point k = (0, 0, 1), is forbidden or nearly so: its Kane energy 2|p|²/m is under 0.01 eV. No transition at that point up to 3.0 eV higher has a mean Kane energy of 1 eV.", "Direct absorption that is under 1 per μm, but can still matter in a thick piece, begins at the least direct gap of 3.33 eV.", "Some polarisation reaches 1 per μm at 4.42 eV, and at 4.64 eV all of them do, a spread of 0.22 eV. By axis, it is first reached at 4.42 eV across c and 4.64 eV along c.", "Up to 10 eV, the mean ε₂, smoothed by 0.1 eV, has peaks of 0.25 at 4.8 eV, 1.8 at 7.0 eV and 3.5 at 8.7 eV.", "The shift exceeds the gap that it corrects, so the strength of the absorption near the edge is uncertain. Where that absorption is strong, the index is uncertain too, even at long wavelengths. In a magnet one shift for all transitions is crude, and those within an ion's own shell, which colour many such crystals, are missing. With Pa, spin–orbit coupling could lower the edge by anything from almost nothing to about 1.2 eV, and no value from this spectrum is corrected for that. If p, d or f levels of Pa form a band edge, spin–orbit coupling mixes them, which can brighten a weak or forbidden transition, though not one that parity forbids, and can shrink the spread between polarisations. r²SCAN+rVV10 misplaces the f levels of Pa, so the transitions from or to them are unreliable.", "The remaining notes are on the crystal's structure and ground state.", "The ground state's moments on protactinium are the spins alone, without the orbital moments that spin–orbit coupling brings. The real moments on protactinium, and their order, may be quite different, or they may vanish.", "The magnetic order is undecided, since the lowest states are too close to rank with confidence. The spins lie 7.3 Å or more apart and hardly couple, so they would be paramagnetic at all but the lowest temperatures.", "The gap depends on the order: in r²SCAN+rVV10 and on the same k-points, another state, with opposed spins and no net moment, has a gap that is 0.08 eV wider."]}, "run_times": {"this_property": ["HSE06 single point with band energies, 2 runs (9 atoms, 3×3×3 k-mesh, bands at 5 k-points, spin-polarised): 93 s to 1.8 min each on 16 vCPUs (Intel Xeon).", "PBEsol+U single point, 2 runs (9 atoms, 2×2×2 k-mesh, spin-polarised): 8 s each on 4 vCPUs (Intel Xeon).", "PBEsol+U search for the lowest filling of the orbitals (9 atoms, 2×2×2 k-mesh, spin-polarised, light settings): 6 s on 4 vCPUs (Intel Xeon).", "r²SCAN+rVV10 single point with independent-particle optics, 2 runs (9 atoms, 128 k-points, spin-polarised): 91 s (1 k-point for the optics, 28 empty bands) and 8.6 min (62 empty bands, k·p interpolation between the k-points) on 4 vCPUs (Intel Xeon).", "Together these used 96 vCPU-minutes."]}}